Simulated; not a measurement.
{"series": "Exchange of F in MF3 with H2S, in the gas", "what_changes": "the central atom, M", "about": "These values are gathered from the members' own records, and the series may have further members that aren't given here. A pair of members is compared in the methods that have both. The methods disagree on it if two put it in opposite orders, each by more than any stated margin, and it's otherwise too close to tell if one is within that margin. Signs are counted likewise. A percentage is null where the mean size is within the margin. Agreement between methods doesn't show that they're right.", "quantities": [{"quantity": "the reaction's enthalpy at 298 K, in kJ/mol", "methods_and_checks": ["Single points, in Gaussian bases, on PBE0-D3(BJ) structures, with shared vibrational and spin–orbit terms. CCSD(T) is in a triple-zeta basis, with MP2's correction to quadruple zeta. A member may never have been made. The check that follows covers only the members that are marked as within it. On 30 measured exchange enthalpies (nearly all the mean, per ligand, of replacing all of a centre's halides, methyls or hydrides with HF or water), ωB97M-V is off by a mean of 5 kJ/mol (11%), and passes the marks that were set beforehand."], "members": [{"member": "BF3", "ωB97M-V": 80.4, "PBE0-D3(BJ)": 73.3, "r²SCAN-D4": 79.2, "ωB97M(2)": 78.9, "CCSD(T)": 81.8}, {"member": "AlF3", "ωB97M-V": 63.5, "PBE0-D3(BJ)": 54.4, "r²SCAN-D4": 63.8, "ωB97M(2)": 63.2, "CCSD(T)": 67.6}, {"member": "GaF3", "ωB97M-V": -23.4, "PBE0-D3(BJ)": -29.8, "r²SCAN-D4": -22.9, "ωB97M(2)": -22.1, "CCSD(T)": -24.9}, {"member": "InF3", "ωB97M-V": -47.6, "PBE0-D3(BJ)": -55.7, "r²SCAN-D4": -45.4, "ωB97M(2)": -47.7, "CCSD(T)": -53.2}], "agreement": {"margin": 4.0, "all methods": {"on_each_member's_sign": {"agree": 4, "disagree": 0}, "on_each_pair's_order": {"agree": 6, "disagree": 0}}, "PBE0-D3(BJ) against ωB97M-V": {"on_each_member's_sign": {"agree": 4, "disagree": 0}, "on_each_pair's_order": {"agree": 6, "disagree": 0}, "mean_difference": -7.68, "mean_absolute_difference_as_percent_of_the_mean_size": 14.3, "mean_absolute_difference_in_changes_between_members_as_percent_of_their_mean_size": 1.9}, "r²SCAN-D4 against ωB97M-V": {"on_each_member's_sign": {"agree": 4, "disagree": 0}, "on_each_pair's_order": {"agree": 6, "disagree": 0}, "mean_difference": 0.45, "mean_absolute_difference_as_percent_of_the_mean_size": 2.0, "mean_absolute_difference_in_changes_between_members_as_percent_of_their_mean_size": 2.2}, "ωB97M(2) against ωB97M-V": {"on_each_member's_sign": {"agree": 4, "disagree": 0}, "on_each_pair's_order": {"agree": 6, "disagree": 0}, "mean_difference": -0.15, "mean_absolute_difference_as_percent_of_the_mean_size": 1.5, "mean_absolute_difference_in_changes_between_members_as_percent_of_their_mean_size": 1.8}, "CCSD(T) against ωB97M-V": {"on_each_member's_sign": {"agree": 4, "disagree": 0}, "on_each_pair's_order": {"agree": 6, "disagree": 0}, "mean_difference": -0.4, "mean_absolute_difference_as_percent_of_the_mean_size": 5.9, "mean_absolute_difference_in_changes_between_members_as_percent_of_their_mean_size": 6.8}}}, {"quantity": "the saddle point's enthalpy over the separate reactants at 298 K, in kJ/mol", "methods_and_checks": ["Single points, in Gaussian bases, on PBE0-D3(BJ) structures, with shared vibrational and spin–orbit terms. CCSD(T) is in a triple-zeta basis, with MP2's correction to quadruple zeta. A member may never have been made. The check that follows covers only the members that are marked as within it. A check on 9 measured activation energies (of β-hydride elimination from alkyls of B, Al and Ga, and of the decay of SiH4, Si2H6 and GeH4) missed its marks, as only 5 gave a saddle in PBE0. With ωB97M-V added for such saddles, 9 of the same cases give one, and ωB97M-V is off by a mean of 10 kJ/mol (6.3%), and most on Si2H6, whose saddle lies under its products. Its changes between like molecules are 83% off, and too few are clear for a verdict. Any complex of the two reactants isn't calculated here. Where a Lewis acid meets a base such as NH3 or H2O, the barrier from their complex can be higher by 100 kJ/mol or more."], "members": [{"member": "BF3", "ωB97M-V": 119.6, "PBE0-D3(BJ)": 106.0, "r²SCAN-D4": 102.1, "ωB97M(2)": 126.2, "CCSD(T)": 132.1}, {"member": "AlF3", "note": "In enthalpy the saddle lies below the separate products, so parting those takes more than this barrier.", "ωB97M-V": 0.4, "PBE0-D3(BJ)": -13.9, "r²SCAN-D4": -15.4, "ωB97M(2)": 5.1, "CCSD(T)": 9.3}, {"member": "GaF3", "note": "The saddle lies below the separate reactants, which first bind to each other. In enthalpy the saddle lies below the separate products, so parting those takes more than this barrier.", "ωB97M-V": -30.0, "PBE0-D3(BJ)": -43.0, "r²SCAN-D4": -50.3, "ωB97M(2)": -26.8, "CCSD(T)": -25.7}, {"member": "InF3", "note": "The saddle lies below the separate reactants, which first bind to each other. In enthalpy the saddle lies below the separate products, so parting those takes more than this barrier.", "ωB97M-V": -53.8, "PBE0-D3(BJ)": -65.6, "r²SCAN-D4": -71.5, "ωB97M(2)": -52.9, "CCSD(T)": -51.6}], "agreement": {"margin": 4.0, "all methods": {"on_each_member's_sign": {"agree": 3, "disagree": 1}, "on_each_pair's_order": {"agree": 6, "disagree": 0}}, "PBE0-D3(BJ) against ωB97M-V": {"on_each_member's_sign": {"agree": 3, "disagree": 0, "too_close_to_tell": 1}, "on_each_pair's_order": {"agree": 6, "disagree": 0}, "mean_difference": -13.2, "mean_absolute_difference_as_percent_of_the_mean_size": 25.9, "mean_absolute_difference_in_changes_between_members_as_percent_of_their_mean_size": 1.5}, "r²SCAN-D4 against ωB97M-V": {"on_each_member's_sign": {"agree": 3, "disagree": 0, "too_close_to_tell": 1}, "on_each_pair's_order": {"agree": 6, "disagree": 0}, "mean_difference": -17.8, "mean_absolute_difference_as_percent_of_the_mean_size": 35.0, "mean_absolute_difference_in_changes_between_members_as_percent_of_their_mean_size": 2.5}, "ωB97M(2) against ωB97M-V": {"on_each_member's_sign": {"agree": 3, "disagree": 0, "too_close_to_tell": 1}, "on_each_pair's_order": {"agree": 6, "disagree": 0}, "mean_difference": 3.85, "mean_absolute_difference_as_percent_of_the_mean_size": 7.6, "mean_absolute_difference_in_changes_between_members_as_percent_of_their_mean_size": 3.4}, "CCSD(T) against ωB97M-V": {"on_each_member's_sign": {"agree": 3, "disagree": 0, "too_close_to_tell": 1}, "on_each_pair's_order": {"agree": 6, "disagree": 0}, "mean_difference": 6.97, "mean_absolute_difference_as_percent_of_the_mean_size": 13.7, "mean_absolute_difference_in_changes_between_members_as_percent_of_their_mean_size": 6.4}}}]}